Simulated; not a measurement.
{"formula": "Ba6Ag3Au", "space_group": "P2_1/m", "property": "vacancy", "of": {"defect": "Ba vacancy", "site": ["Ba", "2e", 0.7371, 0.25, 0.6781], "charge": 0}, "method": {"name": "r²SCAN supercell, relaxed in a fixed cell", "program": "dft", "known_error": "In 25 pure metals the vacancy's energy was 0.3 eV from the measured one on average and up to 1.1 eV off; no alloy or metallic compound was checked, and of magnetic compounds only two oxides, whose O vacancies were 0.3 and 0.9 eV too high."}, "notes": ["It is in a ferromagnetic supercell of 60 atoms that repeats every 12.8 Å.", "In the compound the chemical potential of Ba is at most its element's, and wherever it is lower, the vacancy costs less by as much.", "An element's sites are numbered in the order in which the structure lists them.", "The values leave out spin–orbit coupling."], "caution": "The crystal's structure or ground state is in some doubt; see the notes after the results.", "structure": {"cell": {"a": 12.793, "b": 4.644, "c": 15.561, "beta": 112.42}, "sites": [["Ba", "2e", 0.0162, 0.25, 0.3886], ["Ba", "2e", 0.0599, 0.25, 0.901], ["Ba", "2e", 0.3993, 0.25, 0.5903], ["Ba", "2e", 0.6545, 0.25, 0.9005], ["Ba", "2e", 0.6628, 0.25, 0.1974], ["Ba", "2e", 0.7371, 0.25, 0.6781], ["Ag", "2e", 0.1644, 0.25, 0.1484], ["Ag", "2e", 0.4318, 0.25, 0.9764], ["Ag", "2e", 0.8071, 0.25, 0.4705], ["Au", "2e", 0.4261, 0.25, 0.2671]], "relaxed_in": "r²SCAN", "starting_structure": "a calculated one from the Alexandria database"}, "values": {"formation_energy_with_its_atom_put_in_its_element_eV": 1.15, "the_same_with_no_atom_moved_eV": 1.49, "element_as": "bcc Ba (space group Im-3m)", "change_of_net_moment_muB": -1.2}, "ground_state": {"method": "r²SCAN", "program": "dft", "energy_above_hull_meV_per_atom": 46, "magnetic_order": "ferromagnetic", "kind_of_order_is_decided_in_this_method": false}, "notes_on_the_results": {"notes": ["Of the sites that DFT relaxed, the cheapest is Ba6.", "Relaxing moves the nearest atoms: 3 Ag by 0.02 to 0.41 Å outwards; 2 Au by 0.18 Å outwards; 2 Ba by 0.22 to 0.55 Å inwards.", "A learned potential (PET-OMat) gave DFT its first guesses, and found no other low minimum by pushing the atoms around this vacancy. From the undistorted crystal, DFT reached the same energy. Also relaxed: Ba3, whose vacancy moves to a neighbouring Ba6 site, 0.03 eV higher; Ba1, 0.18 eV higher (its largest move is Ba's 0.27 Å); Ba5, 0.26 eV higher (its largest move is Ba's 0.50 Å); Ba2 from the undistorted crystal, 0.27 eV higher; Ba2 from its first guess, 0.32 eV higher. Part of that comparison is only on the relaxation's coarser k-points. Ba4 doesn't count, since on relaxing a neighbour moves into the vacancy.", "The remaining notes are on the crystal's structure and ground state.", "The magnetic order is undecided, since a rougher run with opposed spins, which are slight within the atomic spheres, ended near or below parallel spins and wasn't followed up. DFT often gives a metal weak moments that the real one lacks, so this one's may not be real."]}, "run_times": {"this_property": ["The learned potential PET-OMat, relaxations of a supercell with a vacancy (59 atoms, 6 defect positions): 92 s on 16 vCPUs (AMD EPYC).", "r²SCAN relaxation in a fixed cell, 13 runs (6 k-points, spin-polarised): from 2.6 min (60 atoms, 4 steps) to 19 min (59 atoms, 8 steps) on 16 vCPUs, summing to 89 min.", "r²SCAN single point, 11 runs (spin-polarised): from 70 s (20 atoms, 18 k-points) to 30 min (59 atoms, 60 k-points) on 16 vCPUs, summing to 92 min.", "Together these used 49 vCPU-hours.", "Its runs, timed or not, include those on the perfect crystal, but not any shared ones behind its element's energy."]}}